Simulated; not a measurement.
{"formula": "LiVP2O7", "space_group": "P2_1", "property": "Bader charges", "method": {"name": "r²SCAN+U (U = 1 eV on V), with Bader's analysis of the density", "program": "our DFT code", "known_error": "In our tests on over 100 crystals, our DFT code's and VASP's mean charges of an element differed by 0.01 e in the median, and by about 0.3 e at most, in perchlorates, where our DFT code's match a calculation with all the electrons."}, "notes": ["Sites are numbered by element in the order of the structure's list, and are given only where an element's atoms differ by 0.05 e or more.", "A Bader charge is not an oxidation state: in a salt it's usually smaller, and in an alloy it also counts how the atoms share the space.", "Our own script averages the atoms' charges, and gives any maximum of the density on a bond between two like atoms of a non-metal or metalloid to those atoms.", "The remaining notes are on the crystal's structure and ground state.", "In our tests on oxides, the gap in r²SCAN with a U missed measured ones by 0.5 eV on average, and was about as often too wide as too narrow.", "r²SCAN+U can choose the wrong magnetic order, or give one to a crystal that really has none."], "values": {"mean_charges_e": {"Li": 0.92, "V": 2.07, "P": 3.89, "O": -1.54}, "charges_of_unlike_sites_e": {"O1": -1.5, "O2": -1.55, "O3": -1.54, "O4": -1.55, "O5": -1.53, "O6": -1.49, "O7": -1.61}, "mean_basin_volumes_Å3": {"Li": 3.5, "V": 8.0, "P": 2.8, "O": 15.9}}, "structure": {"cell": {"a": 4.819, "b": 8.16, "c": 6.989, "beta": 108.83}, "sites": [["Li", "2a", 0.1733, 0, 0.1685], ["V", "2a", 0.2143, 0.359, 0.2275], ["P", "2a", 0.213, 0.0733, 0.5853], ["P", "2a", 0.4025, 0.6798, 0.0244], ["O", "2a", 0.0506, 0.5345, 0.3505], ["O", "2a", 0.1341, 0.1586, 0.3827], ["O", "2a", 0.1885, 0.8229, 0.9809], ["O", "2a", 0.2477, 0.516, 0.0072], ["O", "2a", 0.3898, 0.1819, 0.0999], ["O", "2a", 0.3997, 0.9216, 0.5888], ["O", "2a", 0.4058, 0.2064, 0.7439]], "relaxed_in": "r²SCAN+U (U = 1 eV on V)", "starting_structure": "a calculated one from the Materials Project"}, "ground_state": {"method": "r²SCAN+U", "program": "our DFT code", "energy_above_hull_meV_per_atom": 0, "magnetic_order": "ferromagnetic"}, "run_times": {"this_property": ["Our DFT code, r²SCAN+U single point with Bader charges (22 atoms, 144 k-points, spin-polarised): 69 s on 16 vCPUs (AMD EPYC)."]}}